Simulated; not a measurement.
{"formula": "Pd5GeSb", "space_group": "P4/mmm", "property": "electric field gradients and quadrupole couplings", "method": {"name": "r²SCAN", "program": "our DFT code", "known_error": "In our tests on 74 crystals, 83 quadrupole couplings of various elements lay typically 10% from the measured ones, and within 25% four times in five, though small ones can be far off."}, "notes": ["The gradients are for atoms at rest. Vzz is the tensor's principal value of largest size. A coupling is the size of eQVzz/h, for the isotope's tabulated quadrupole moment Q (Stone, IAEA, INDC(NDS)-0833, 2021). A site's number counts its element's sites in the structure's order.", "Spin–orbit coupling is left out, which can move the gradients at and beside Sb. In our tests it moved some heavy elements' by next to nothing, and Bi's in Bi₂Se₃ by over half."], "caution": "Some of these results are doubtful; see the notes after them.", "structure": {"cell": {"a": 4.022, "c": 7.025}, "sites": [["Pd", "1a", 0, 0, 0], ["Pd", "4i", 0, 0.5, 0.2884], ["Ge", "1b", 0, 0, 0.5], ["Sb", "1c", 0.5, 0.5, 0]], "relaxed_in": "r²SCAN", "starting_structure": "a calculated one, made by putting other elements into a structure from the Materials Project or the Crystallography Open Database and relaxing it with the learned potential PET-OMat"}, "values": {"sites": {"Pd1": {"Vzz_1e21_V_per_m2": -6.61, "asymmetry": 0.0, "isotope": "105Pd", "quadrupole_coupling_size_MHz": 105, "highest_NQR_line_MHz": 31.6}, "Pd2": {"Vzz_1e21_V_per_m2": -3.44, "asymmetry": 0.09, "isotope": "105Pd", "quadrupole_coupling_size_MHz": 54.9, "highest_NQR_line_MHz": 16.4}, "Ge": {"Vzz_1e21_V_per_m2": -0.52, "asymmetry": 0.0, "isotope": "73Ge", "quadrupole_coupling_size_MHz": 2.47, "highest_NQR_line_MHz": 0.412}, "Sb": {"Vzz_1e21_V_per_m2": 2.59, "asymmetry": 0.0, "Vzz_axis": "along c", "isotope": "121Sb", "quadrupole_coupling_size_MHz": 34.0, "highest_NQR_line_MHz": 10.2}}}, "ground_state": {"method": "r²SCAN", "program": "our DFT code", "energy_above_hull_meV_per_atom": 17, "magnetic_order": "none"}, "notes_on_the_results": {"notes": ["At Sb, a coarser mesh of k-points changes the gradient by 9%.", "By Löwdin's projections, Sb's p orbital along the axis of Vzz holds 1.09 electrons, and the two across it 1.08 each on average. These counts move charge from anions to cations, so they compare only between sites with like neighbours, and to about 0.03 electron. In our tests an imbalance of under 0.2 electron followed the gradient poorly.", "The gradient at Pd1 and Pd2 is what is left of large parts that cancel. In our repeats of gradients over 0.3 × 10²¹ V/m² that passed our other checks, our DFT code's and VASP's sizes differed by over a quarter at 3 of 36 sites of Pd and 12 of 55 of Pt.", "At Pd1, Pd2 and Ge, a coarser mesh of k-points may change the gradient by up to a quarter, or by 0.04 × 10²¹ V/m² where it is small."]}, "run_times": {"this_property": ["Our DFT code, r²SCAN single point with electric field gradients (7 atoms, 3,468 k-points): 14 s on 16 vCPUs (AMD EPYC).", "Our DFT code, r²SCAN single point with electric field gradients (7 atoms, 1,536 k-points): 19 s on 4 vCPUs (AMD EPYC).", "Our DFT code, r²SCAN single point (7 atoms, 720 k-points): 18 s on 4 vCPUs (AMD EPYC).", "Together these used 6.2 vCPU-minutes."]}}